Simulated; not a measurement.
{"formula": "CrO(AsO4)", "space_group": "P2_1/c", "property": "band gap and magnetic moments under pressure", "method": {"name": "r²SCAN+U+rVV10 (U = 1 eV on Cr), from cells of slightly less and more volume with the shape and atoms relaxed, at 0 K", "program": "dft", "known_error": "In our tests of r²SCAN on nine mostly stiff crystals without moments, the gap's dE/d ln V was on average 1.0 eV from the measured one and its dE/dP 7 meV per GPa, though a soft crystal's error per GPa can be many times that, and those tests say nothing of a magnet's slopes."}, "notes": ["The remaining notes are on the crystal's structure and ground state.", "In our tests on oxides, the gap in r²SCAN with a U missed measured ones by 0.5 eV on average, and was about as often too wide as too narrow.", "r²SCAN+U+rVV10 can choose the wrong magnetic order, or give one to a crystal that really has none."], "caution": "Some of these results are doubtful; see the notes after them.", "structure": {"cell": {"a": 6.236, "b": 7.985, "c": 8.81, "beta": 134.7}, "sites": [["Cr", "4e", 0.1161, 0.1703, 0.1595], ["As", "4e", 0.3853, 0.748, 0.8426], ["O", "4e", 0.0945, 0.1385, 0.6342], ["O", "4e", 0.1151, 0.6128, 0.6407], ["O", "4e", 0.242, 0.6261, 0.4066], ["O", "4e", 0.3212, 0.1355, 0.4426], ["O", "4e", 0.4847, 0.1333, 0.2363]], "relaxed_in": "r²SCAN+U+rVV10 (U = 1 eV on Cr)", "starting_structure": "a guess, made by putting other elements into another crystal's structure, and relaxing or resizing it with learned potentials"}, "values": {"gap_slope_with_pressure_meV_per_GPa": 5.3, "gap_slope_with_log_volume_eV": -0.35, "least_direct_gap_slope_with_log_volume_eV": -0.01, "log_moment_slope_with_log_volume": -0.03, "hydrostatic_bulk_modulus_GPa": 66.0}, "ground_state": {"method": "r²SCAN+U+rVV10", "program": "dft", "energy_above_hull_meV_per_atom": 55, "band_gap_eV": 1.51, "magnetic_order": "ferromagnetic"}, "notes_on_the_results": {"notes": ["With 2% less and more volume (steps of 0.02 in ln V), and the shape and atoms relaxed, in the same magnetic order, the pressure changes by +1.42 and −1.22 GPa, which is a bulk modulus of 66.0 GPa. Each 1% of volume changes a by 0.17%, b by 0.68% and c by 0.14%, and the angles too.", "The r²SCAN+U+rVV10 gap changes by +7 meV when squeezed and by −7 meV when stretched, so dE/d ln V is −0.35 eV and dE/dP is 5.3 meV per GPa.", "The least direct gap changes by 0 meV when squeezed and by 0 meV when stretched, so its dE/d ln V is −0.01 eV and its dE/dP is 0.2 meV per GPa.", "The integral of the spin density's size, which is 0.25 μB per atom, changes by +0.01% when squeezed and by −0.11% when stretched, so d ln m/d ln V is −0.03. The net moment doesn't change.", "A slope of under 1 eV in the volume is within the method's error, so even its sign is unsure.", "The remaining notes are on the crystal's structure and ground state.", "The crystal's strongest bonds, judged by their lengths, formed layers before its relaxation, and now form a three-dimensional network."]}, "run_times": {"this_property": ["r²SCAN+U+rVV10 relaxation in a fixed cell, 9 runs (28 atoms, 120 k-points, spin-polarised): from 28 s (4 steps) to 2.6 min (6 steps) on 16 vCPUs, summing to 13 min.", "r²SCAN+U+rVV10 single point with band energies, 3 runs (28 atoms, 120 k-points, bands at 64 k-points, spin-polarised): 30 to 51 s each on 16 vCPUs (Intel Xeon), summing to 2.2 min.", "Together these used 4.1 vCPU-hours."]}}